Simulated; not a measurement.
{"formula": "ScO", "space_group": "P6_3/mmc", "property": "optical response and colour of a metal", "method": {"name": "r²SCAN", "program": "dft", "known_error": "In our tests on 21 metals, its reflectance near 633 nm missed the measured one by 4 percentage points in the median, but by 19 to 28 in copper, TiN and AuAl₂, and in an earlier test by 38 in VN."}, "notes": ["The spectrum is that of independent particles, without local fields or spin–orbit coupling. The free electrons' damping isn't calculated, but taken as 0.1 eV. The transitions between bands are smeared by 0.1 eV, and their lifetimes, which would smooth peaks and dips, are left out.", "A reflectance is a flat surface's at normal incidence, and the colour is that of its mirror reflection in daylight. They and ε are means over polarisations. The film is free-standing and has that mean ε, and the sunlight is AM1.5G. The sphere is far smaller than the wavelength, and a value for a range is a mean over photon energy.", "The lowest plasmon is taken as the first energy at which ε₁ rises through zero with an ε₂ under 2, or under 5 if that zero is sharp. The strongest peak of energy loss can lie far higher."], "values": {"unscreened_plasma_energy_of_free_electrons_eV": 4.47, "least_unscreened_plasma_energy_over_polarisations_eV": 2.94, "polarisation_of_plasmon_and_onset": "along c", "lowest_plasmon_eV": 2.99, "interband_onset_eV": 3.34, "width_of_clear_window_above_plasmon_eV": 0.35, "reflectance_percent": {"450 nm": 43, "550 nm": 51, "633 nm": 52, "650 nm": 53}, "permittivity_at_633_nm": {"ε1": 3.1, "ε2": 5.5}, "interband_ε2": {"0.5 eV": 11, "0.75 eV": 7.0, "1 eV": 5.1, "1.25 eV": 4.6, "1.5 eV": 4.9, "2 eV": 5.3, "3 eV": 11, "5 eV": 1.5}, "colour_CIELAB": {"L*": 76, "a*": -1, "b*": 8, "C*": 8}, "sunlight_absorbed_by_an_opaque_piece_percent": 47, "daylight_through_a_10_nm_film_percent": 52, "width_of_hyperbolic_range_eV": 0.22, "absorption_of_a_small_sphere_in_water_um2_per_um3": {"400 to 700 nm": 33, "700 to 1350 nm": 6.3}, "mean_interband_ε2_from_800_to_2500_nm": 6.0}, "structure": {"cell": {"a": 3.097, "c": 5.323}, "sites": [["Sc", "2c", "1/3", "2/3", 0.25], ["O", "2a", 0, 0, 0]], "relaxed_in": "r²SCAN", "starting_structure": "a calculated one from the Alexandria database"}, "ground_state": {"method": "r²SCAN", "program": "dft", "energy_above_hull_meV_per_atom": 83, "magnetic_order": "none"}, "notes_on_the_results": {"notes": ["The free electrons' plasma energy is 4.47 eV (2.9 across c and 6.5 along c). The plasmon is given for light polarised along c, where the crystal conducts best. With the transitions between bands, the lowest plasmon lies at 2.99 eV, where that polarisation's ε₁ rises through zero and ε₂, with the free electrons' part, is 0.83. By axis, the lowest plasmons are: 4.98 eV (a zero at 0.97 eV is too damped) across c and 2.99 eV along c.", "Up to 8 eV, the mean ε₂ of the transitions between bands has local peaks of 11 at 3.0 eV and 2.6 at 6.4 eV. For light polarised along c, the ε₂ of the transitions between bands first reaches 1 at 3.34 eV. It stays under 1 from the plasmon up to 3.34 eV, which is a clear window of 0.35 eV.", "At 633 nm, by axis, ε is 7.7 + 7.9i across c and −6.2 + 0.74i along c. Depending on the polarisation, it reflects 33% across c and 92% along c, a contrast of 60 points by the unrounded values.", "Between 0.5 and 5 eV, a small sphere of it in water absorbs with its most prominent peak at 2.21 eV, where its cross-section for each volume is 117 μm² per μm³ and ε is −3.6 + 0.71i for the polarisation that absorbs most. The sphere's plasmon needs ε₁ near −3.5 and a small ε₂.", "From 2.01 eV to 2.23 eV the crystal is hyperbolic: ε₁ is negative for one polarisation and positive for another, and in both larger in size than ε₂. The loss matters least at 2.12 eV, where ε is 8.7 + 8.2i across c and −4.5 + 0.68i along c. Its lower end is set by the positive ε₁, and just beyond it ε is 7.9 + 7.9i across c. Its upper end is set by the positive ε₁, and just beyond it ε is 9.4 + 9.4i across c."]}, "run_times": {"this_property": ["r²SCAN single point with independent-particle optics (4 atoms, 1,568 k-points, 44 bands, k·p interpolation between the k-points): 27 s on 4 vCPUs (AMD EPYC)."]}}